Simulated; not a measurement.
{"formula": "SnV2Br6", "space_group": "C2/m", "property": "electric field gradients and quadrupole couplings", "method": {"name": "r²SCAN+U+rVV10 (U = 1 eV on V)", "program": "dft", "known_error": "In our tests on 74 crystals, none a known magnet or with a U, 83 quadrupole couplings lay typically 10% from the measured ones, but small ones can be far off, and in four salts with nearly degenerate d orbitals Fe's Mössbauer splittings were mostly 1.6 to 3 times too large."}, "notes": ["The gradients are for atoms at rest. Vzz is the tensor's principal value of largest size. A coupling is the size of eQVzz/h, for the isotope's tabulated quadrupole moment Q (Stone, IAEA, INDC(NDS)-0833, 2021). A site's number counts its element's sites in the structure's order.", "Spin–orbit coupling is left out, which can move the gradients at and beside Sn. In our tests it moved some heavy elements' by next to nothing, and Bi's in Bi₂Se₃ by over half.", "The gradients are those of the magnetic state, whose order, uneven filling of the orbitals or slight distortion can give a site a gradient or an asymmetry that the structure's symmetry forbids. Where it makes a site's atoms differ, the largest is given. An NQR line leaves out the hyperfine field of that order, which would split it.", "The remaining notes are on the crystal's structure and ground state.", "In our tests on five chlorides and bromides, the gap in r²SCAN with a U was up to 1.5 eV too narrow.", "r²SCAN+U+rVV10 can choose the wrong magnetic order, or give one to a crystal that really has none."], "caution": "Some of these results are doubtful; see the notes after them.", "structure": {"cell": {"a": 14.521, "b": 3.915, "c": 9.343, "beta": 103.11}, "sites": [["Sn", "2a", 0, 0, 0], ["V", "4i", 0.3265, 0, 0.6562], ["Br", "4i", 0.0455, 0, 0.3268], ["Br", "4i", 0.3014, 0, 0.3663], ["Br", "4i", 0.3441, 0, 0.9461]], "relaxed_in": "r²SCAN+U+rVV10 (U = 1 eV on V)", "starting_structure": "a calculated one from the Alexandria database"}, "values": {"sites": {"Sn": {"Vzz_1e21_V_per_m2": 3.65, "asymmetry": 0.85}, "V": {"Vzz_1e21_V_per_m2": 0.5, "asymmetry": 0.85, "isotope": "51V", "quadrupole_coupling_size_MHz": 0.626, "highest_NQR_line_MHz": 0.124}, "Br1": {"Vzz_1e21_V_per_m2": -5.53, "asymmetry": 0.43, "Vzz_axis": "at 58° to its shortest bond (to V)", "isotope": "79Br", "quadrupole_coupling_size_MHz": 41.3, "highest_NQR_line_MHz": 21.3}, "Br2": {"Vzz_1e21_V_per_m2": -3.77, "asymmetry": 0.81, "Vzz_axis": "at 71° to its shortest bond (to V)", "isotope": "79Br", "quadrupole_coupling_size_MHz": 28.1, "highest_NQR_line_MHz": 15.5}, "Br3": {"Vzz_1e21_V_per_m2": 6.08, "asymmetry": 0.56, "Vzz_axis": "at 55° to its shortest bond (to V)", "isotope": "79Br", "quadrupole_coupling_size_MHz": 45.4, "highest_NQR_line_MHz": 23.8}}}, "ground_state": {"method": "r²SCAN+U+rVV10", "program": "dft", "energy_above_hull_meV_per_atom": 42, "magnetic_order": "antiferromagnetic"}, "notes_on_the_results": {"notes": ["By Löwdin's projections, Br1's p orbital along the axis of Vzz holds 1.84 electrons, and the two across it 1.79 each on average; Br2's p orbital along the axis of Vzz holds 1.85 electrons, and the two across it 1.81 each on average; Br3's p orbital along the axis of Vzz holds 1.75 electrons, and the two across it 1.81 each on average. These counts move charge from anions to cations, so they compare only between sites with like neighbours, and to about 0.03 electron. In our tests an imbalance of under 0.2 electron followed the gradient poorly.", "Where the asymmetry is near 1, Vzz's sign and axis say little."]}, "run_times": {"this_property": ["r²SCAN+U+rVV10 single point with electric field gradients (9 atoms, 144 k-points, spin-polarised): 14 s on 16 vCPUs (AMD EPYC).", "r²SCAN+U+rVV10 single point (9 atoms, 144 k-points, spin-polarised): 44 s on 16 vCPUs (Intel Xeon).", "Together these used 15 vCPU-minutes."]}}